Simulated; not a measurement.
{"molecule": "ReO(OMe)", "what": "The cross section and rate for the ionisation of methoxooxorhenium by electrons, with its polarisability, in the gas", "formula": "CH3O2Re", "ligands": {"OMe": "methoxo"}, "about": "Each species is calculated as one molecule in vacuum, in its lowest form found. Molecules are chosen to fill series, and some have never been made.", "series": ["The ions of MO(OMe), in the gas", "The ions of Re(O)X, in the gas", "The ions of ReOₙ(OMe), in the gas"], "method": {"structure": "The lowest form found of the neutral, a triplet, from starts that the learned potential OrbMol-v2 proposed. It was relaxed in ωB97X-D3(BJ), in PySCF.", "cross_section": "The binary-encounter-Bethe (BEB) model of Kim and Rudd (Phys. Rev. A 50, 3954), a formula with no fitted constant, on the binding and kinetic energies of Hartree–Fock orbitals from PySCF 2.15.1. Those are in def2-TZVP. The level with the largest share (66%) of the orbital that ωB97X-D3(BJ)'s ion lacks is moved to ωB97M-V's vertical ionisation energy, as is any that lies above that, and the others keep Hartree–Fock's energies, which are often too deep. The rates depend strongly on those levels, so they're rougher than the peak. It's the total over all the ions that a collision gives, but leaves out excitation followed by autoionisation. Orbitals of like energies are listed together. Atoms beyond Ne have that basis uncontracted, and SBKJC core potentials, after Huo and Kim (Chem. Phys. Lett. 319, 576). Ionisation from those cores is left out.", "on_G₀W₀'s_levels": "The same sum, on ωB97X-D3(BJ)'s orbitals in that basis, with their binding energies from PySCF's G₀W₀ (density-fitted, by analytic continuation), and with no level moved. Each estimates a band of the photoelectron spectrum, without spin–orbit coupling, though beyond about 20 eV a real band often breaks up into satellites. Levels that DFT puts deeper than 40 eV only keep DFT's energies, and are marked so. A level's make-up is Löwdin's, in the free atoms' orbitals. Each spin has levels of its own, which only roughly stand for the ion's multiplets.", "dipole_and_polarisability": "ωB97M-V without its VV10 term, in PySCF, with all electrons in x2c-TZVPPall and diffuse functions. The polarisability is the electronic part alone, from the dipole in small static fields."}, "checks_against_measurements": ["On 1 measured peak cross section of a transition metal's compound, BEB on Hartree–Fock's levels is off by 0.30 Å² (2.0%), but that is too few to judge. BEB on G₀W₀'s levels is off by 9.7%.", "The rates, and the cross sections away from the peak, aren't checked.", "On 23 measured first photoelectron bands of transition metals' compounds (mostly closed shells), G₀W₀ is off by a mean of 0.25 eV (2.6%) and at most 0.7 eV, which passes the limit of 5% that was set beforehand. Their deeper levels aren't checked.", "On 16 measured polarisabilities (of hydrides, halides, three metallocenes and OsO4), ωB97M-V is off by a mean of 0.31 Å³ (3.6%), which passes the limit of 6% that was set beforehand, as do its trends. It had no case like this one, so this counts as unchecked."], "vertical_ionisation_energy_eV": {"ωB97M-V": 8.31, "PBE0-D3(BJ)": 8.0, "r²SCAN-D4": 7.9, "B2GP-PLYP-D3(BJ)": 8.1, "CCSD(T)": 8.06}, "Hartree–Fock_orbitals_[binding_eV,kinetic_eV,electrons]": [[8.8, 42.1, 1, "moved to the ionisation energy"], [9.3, 30.8, 1], [10.9, 51.9, 1], [11.2, 53.5, 1], [13.2, 51.6, 4], [14.1, 45.9, 1], [14.2, 50.5, 1], [14.5, 59.9, 1], [14.7, 53.4, 1], [14.8, 60.0, 1], [15.2, 62.2, 1], [17.8, 37.5, 4], [18.8, 51.3, 2], [25.8, 44.9, 2], [33.0, 80.1, 1], [34.2, 83.1, 1], [37.1, 72.2, 2], [57.1, 54.3, 2], [59.9, 52.9, 2], [61.4, 52.6, 2], [100.9, 39.9, 1], [103.2, 39.4, 1], [307.5, 436.0, 2], [560.0, 794.5, 4]], "BEB_cross_section_Å²": {"10 eV": 0.199, "12 eV": 0.606, "15 eV": 1.5, "20 eV": 3.55, "30 eV": 6.7, "50 eV": 9.44, "70 eV": 10.2, "100 eV": 10.2, "200 eV": 8.5, "500 eV": 5.19, "1000 eV": 3.2}, "its_peak": {"eV": 84, "Å²": 10.3}, "BEB_rate_coefficient_for_Maxwellian_electrons_m³_per_s": {"kT = 2 eV": {"value": 3.2e-16, "with_the_methods'_highest_and_lowest_ionisation_energies": [3.2e-16, 3.7e-16]}, "kT = 3 eV": {"value": 2.3e-15, "with_the_methods'_highest_and_lowest_ionisation_energies": [2.3e-15, 2.4e-15]}, "kT = 5 eV": {"value": 1.4e-14, "with_the_methods'_highest_and_lowest_ionisation_energies": [1.4e-14, 1.4e-14]}, "kT = 10 eV": {"value": 6.9e-14, "with_the_methods'_highest_and_lowest_ionisation_energies": [6.9e-14, 7e-14]}}, "on_G₀W₀'s_levels": {"G₀W₀_levels_[binding_eV,kinetic_eV,electrons,make-up]": [[7.7, 29.0, 1, "54% Re 6s, 38% Re 5d"], [9.0, 30.4, 1, "56% Re 6s, 30% Re 5d"], [9.7, 53.8, 2, "76% Re 5d"], [12.1, 54.7, 3, "68% O 2p"], [12.3, 53.6, 1, "58% O 2p"], [12.9, 63.6, 2, "75% O 2p"], [13.4, 50.5, 2, "55% O 2p, 30% Re 5d"], [13.7, 55.3, 2, "54% O 2p, 27% Re 5d"], [16.6, 36.9, 4, "41% C 2p, 32% O 2p"], [17.3, 52.4, 2, "48% O 2p, 22% C 2p"], [23.2, 47.4, 2, "36% C 2s, 28% H 1s"], [28.5, 82.9, 2, "81% O 2s"], [31.8, 72.8, 2, "67% O 2s"], [52.6, 54.3, 2, "100% Re 5p", "DFT's"], [54.7, 53.2, 4, "97% Re 5p", "DFT's"], [92.2, 40.4, 2, "98% Re 5s", "DFT's"], [281.6, 435.6, 2, "99% C 1s", "DFT's"], [524.1, 793.9, 4, "100% O 1s", "DFT's"]], "BEB_cross_section_Å²": {"8 eV": 0.0397, "10 eV": 0.435, "12 eV": 1.07, "15 eV": 2.45, "20 eV": 4.94, "30 eV": 8.41, "50 eV": 11.3, "70 eV": 12.0, "100 eV": 11.8, "200 eV": 9.65, "500 eV": 5.83, "1000 eV": 3.57}, "its_peak": {"eV": 78, "Å²": 12.0}, "BEB_rate_coefficient_for_Maxwellian_electrons_m³_per_s": {"kT = 2 eV": 5.9e-16, "kT = 3 eV": 3.6e-15, "kT = 5 eV": 1.9e-14, "kT = 10 eV": 8.9e-14}, "agreement": "Its first level, at 7.69 eV, is 6% below ωB97M-V's vertical ionisation energy without its spin–orbit shift. Its peak is 17% above that on Hartree–Fock's levels, and its rate at kT = 3 eV is 62% above theirs."}, "in_ωB97M-V": {"dipole_moment_D": 3.89, "mean_polarisability_Å³": 10.2}, "atoms_in_ωB97X-D3(BJ)_Å": "Re 0.000 0.000 0.000; O 0.791 -0.069 1.479; C -1.386 -2.137 -1.816; O -0.884 -0.919 -1.307; H -0.576 -2.863 -1.903; H -2.157 -2.524 -1.147; H -1.817 -1.949 -2.801", "run_times": ["ωB97X-D3(BJ) relaxations of a neutral species, with its vibrations, and its single points in four functionals and with spin–orbit coupling, and its ions at that structure, its Hartree–Fock orbitals and its dipole in small fields, in PySCF (7 atoms): 2,052 s on 4 vCPUs (AMD EPYC).", "ωB97X-D3(BJ) single points of a neutral and its cation, with the neutral's Hartree–Fock orbitals and G0W0 levels, in PySCF (7 atoms): 54 s on 4 vCPUs (AMD EPYC)."]}